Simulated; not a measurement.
{"formula": "TlNbO4", "space_group": "P2/c", "property": "relaxed structure and formation energy", "method": {"name": "r²SCAN", "program": "our DFT code", "known_error": "On oxides and halides in our tests, it missed measured formation enthalpies by 0.07 eV per atom and volumes by 1% on average. Its competing phases and elements may have used any of our builds. Put on one zero, their energies agreed within 0.13 meV per atom in nine of ten, but about one magnetic run in fifty ended in another state."}, "notes": ["A learned potential took the relaxation's first steps, and DFT finished it. No distortion of lower symmetry was looked for, except any that an order of spins or orbitals brings, so the crystal may be unstable against one.", "The values with spin–orbit coupling rest on a further run, with no atom moved. All the others leave it out. In our tests on six compounds, our DFT code and VASP differed by 0.01 eV per atom on average in the coupling's effect on the formation energy.", "The hull is built from a list of measured and predicted phases of these elements, in the same method. Most of those were relaxed by a learned potential and then loosely by DFT, which in a few left the potential's cell as it was.", "In our tests the cohesive energies of 22 transition metals missed by 0.4 eV per atom on average, and a compound carries its elements' errors in proportion.", "Without spin–orbit coupling, which lowers free atoms of Tl, Pb, Bi and Po, the cohesive energy is too high.", "A label such as O1 counts that element's sites, in the structure's order.", "The formation energy is relative to hcp Tl, bcc Nb and O₂ molecules.", "The gap in r²SCAN is typically 20 to 30% too narrow, by our tests."], "structure": {"cell": {"a": 4.999, "b": 5.9, "c": 5.222, "beta": 91.75}, "sites": [["Tl", "2e", 0, 0.1944, 0.25], ["Nb", "2f", 0.5, 0.6789, 0.25], ["O", "4g", 0.2468, 0.1205, 0.6049], ["O", "4g", 0.2915, 0.4041, 0.0533]], "relaxed_in": "r²SCAN", "before_relaxation": {"source": "a calculated one, made by putting other elements into a structure from the Materials Project or the Crystallography Open Database and relaxing it with the learned potential PET-OMat", "space_group": "P2/c", "cell": {"a": 5.085, "b": 6.003, "c": 5.287, "beta": 91.35}, "sites": [["Tl", "2e", 0, 0.194, 0.25], ["Nb", "2f", 0.5, 0.6804, 0.25], ["O", "4g", 0.2457, 0.1216, 0.6044], ["O", "4g", 0.2935, 0.404, 0.0548]]}}, "values": {"formation_energy_eV_per_atom": -2.039, "energy_above_hull_meV_per_atom": 0, "cohesive_energy_eV_per_atom": 5.35, "band_gap_eV": 2.62, "gap_is_direct": false, "least_direct_gap_eV": 2.75, "density_g_per_cm3": 7.8, "volume_Å3_per_atom": 12.83, "magnetic_order": "none", "formation_energy_with_spin_orbit_eV_per_atom": -2.022, "band_gap_with_spin_orbit_eV": 2.62, "least_direct_gap_with_spin_orbit_eV": 2.75, "dimensions_of_bonding": 3, "is_polar": false, "nearest_neighbours_Å": {"Nb–O": 1.88, "Tl–O": 2.19}, "neighbours": {"Tl": "6 O (2 at 2.19, 2 at 2.24 and 2 at 2.37 Å) [TlO₆ octahedron, angles 77 to 111°]", "Nb": "6 O (2 at 1.88, 2 at 1.98 and 2 at 2.17 Å) [NbO₆ octahedron, uneven bonds, angles 72 to 102°]", "O1": "1 Nb at 1.88 Å and 2 Tl at 2.24 and 2.37 Å", "O2": "2 Nb at 1.98 and 2.17 Å and 1 Tl at 2.19 Å"}, "shortest_distances_of_other_pairs_Å": {"Nb–Nb": 3.36, "Tl–Tl": 3.48, "Tl–Nb": 3.64}, "lowest_mixture_of_other_formulas": [{"formula": "Nb2O5", "space_group": "C2/c", "share_of_atoms": 0.583, "formation_energy_eV_per_atom": -2.889, "structure_is_from": "the Materials Project"}, {"formula": "Tl2O3", "space_group": "Ia-3", "share_of_atoms": 0.417, "formation_energy_eV_per_atom": -0.783, "structure_is_from": "the Materials Project"}], "energy_above_that_mixture_meV_per_atom": -28}, "notes_on_the_results": {"notes": ["Through its 6 O, Tl shares edges with 2 Tl, and corners with 8 Nb. Through its 6 O, Nb shares edges with 2 Nb, and corners with 8 Tl.", "Another structure of this formula, one built by analogy in space group C2/m, lies 48 meV per atom above the crystal.", "The relaxed crystal is itself among the listed phases, one built by analogy with a form of InNbO₄.", "No moments survive from a start with parallel spins.", "The band gap is indirect, from the zone-boundary point k = (0, 0.5, 0) to a point near k = (0.17, 0, −0.5). The least direct gap lies at a point near k = (0.03, 0.01, 0.34). Here k is in the reciprocal axes of the conventional cell."]}, "run_times": {"relaxation_and_ground_state": ["Our DFT code, r²SCAN single point, 3 runs (12 atoms): from 6 s (36 k-points) to 11 s (240 k-points) on 4 vCPUs (Intel Xeon), summing to 27 s.", "Our DFT code, r²SCAN relaxation (12 atoms, 60 k-points, 8 steps): 24 s on 4 vCPUs (Intel Xeon Platinum 8259CL).", "Our DFT code, r²SCAN single point with band energies, 3 runs (12 atoms, 60 k-points): from 6 s (bands at 50 k-points) to 17 s (bands at 128 k-points) on 4 vCPUs, summing to 32 s.", "Our DFT code, r²SCAN+SOC single point with band energies (12 atoms, 36 k-points, bands at 17 k-points): 28 s on 4 vCPUs (Intel Xeon Platinum 8259CL).", "Together these used 7.4 vCPU-minutes."]}}